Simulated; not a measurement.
{"material": "amorphous SiO₂/largely crystalline HfO₂ with an oxide layer of 50% W and 50% Yb, at 10.9×10¹⁴ cations/cm²", "family": "thinner and thicker dipole layers between amorphous silica and largely crystalline hafnia", "design": {"dopant": "Yb", "codopant": "W", "share": 50, "cations": 12}, "added_cations_1e14_per_cm2": {"W": 5.44, "Yb": 5.44}, "method": "Learned potentials made this structure. NEP89 quenched the two films, and PET-MAD relaxed them, and then, with every mass set to 25 u, melted the middle of the stack at 5000 K, held it at 3200 K for 4.5 ps, cooled it to 1400 K in 9 ps and then to 100 K, and relaxed it. r²SCAN in VASP at 420 eV (PAW, Γ point, dipole correction) then relaxed it for up to 12 steps, towards 0.12 eV/Å. Atoms tagged 0 stayed where the potentials put them, and those tagged 2 moved as one body. A threshold shift is the vacuum step of a blank, which is the same stack with a layer of HfO₂, less this stack's. The learned potential is poor for open 4f shells, so it melted Lu in place of Yb, and only the DFT relaxation tells the two apart. There Yb is trivalent, with its 4f electrons held in the core, so their levels are left out of the gap. Our DFT code has no PAW file of Eu, Gd or Yb with 4f in the core, so VASP calculated these cells. The undoped ones are our DFT code's. The blank's layer has as many cations as this one. What HSE06 adds to the blank is taken from a blank with eight. No cell was tested for whether bonds still join the silica to the hafnia.", "check_against_measurements": "At this dose the method failed its check. With La, Al and Y, mean shifts from the blank were 0.37 V off, where predicting no shift gives 0.29, though the three came out in the measured order. From the stack with no layer, which wasn't the check's zero, they were 0.20 V off. The measured values were interpolated or scaled from other doses, and the other elements and quantities are unchecked at this one. No measured shift was compared for W. No measured shift was compared for Yb.", "limits": "There is no silicon channel, gate metal or fixed charge, and the layer was put at the interface by hand. The potentials have no explicit long-range electrostatics. PET-MAD's energies favour large dipoles more than r²SCAN's do, so it probably exaggerates differences between layers. The slab's free faces can set its gap. The melt's height is fixed by an assumed volume for each oxide, which the added thickness mostly repeats.", "note": "This is one small glass. Its step scatters from glass to glass by 0.6 to 1.2 V, depending on the layer, so only the mean of many is a prediction. A state's shares are of its weight inside VASP's PAW spheres, and another division would give other shares.", "zero_of_the_shifts": "The blank only adds HfO₂ to HfO₂, which should shift nothing, yet its vacuum step lies 0.41 ± 0.05 V from that of the stack with no layer, for an unknown cause. So the zero of these shifts is unsure by about that much, and those from the blank were mostly more negative than the measured ones. This layer's mean shift is negative from the blank and positive from the stack with no layer, so the calculation doesn't show which way it moves a threshold.", "threshold_shift_of_all_cells_V": {"mean": -0.281, "standard_error": 0.092, "cells": 128, "mean_from_the_stack_with_no_layer": 0.129}, "r2SCAN": {"vacuum_step_hafnia_less_silica_eV": -0.283, "slab_gap_eV": 2.773, "highest_filled_state_shares": {"O": 0.94, "Si": 0.0, "Hf": 0.06, "W": 0.0, "Yb": 0.0}, "lowest_empty_state_shares": {"O": 0.26, "Si": 0.01, "Hf": 0.0, "W": 0.68, "Yb": 0.05}, "threshold_shift_V": -1.548, "largest_force_left_eV_per_angstrom": 0.213, "dopants": {"W": {"effective_coordination_number": 4.16, "oxygen_bond_angstrom": 1.811, "share_of_its_oxygens_on_Si": 0.15, "share_of_its_oxygens_on_Hf": 0.46}, "Yb": {"effective_coordination_number": 5.12, "oxygen_bond_angstrom": 2.17, "share_of_its_oxygens_on_Si": 0.18, "share_of_its_oxygens_on_Hf": 0.52}}, "Si_O_Si_bridges": 43, "oxygens_on_one_Si": 10, "O_O_bonds": 0}, "structure_from_the_learned_potentials": {"cell_angstrom": [10.5, 10.5, 32.0], "elements": "O Si O Si O O O Si Si Si Si O O O O O O O Si O O O O O O O O Si Si O O O Si Si Si Si O O O O O Si O Si Si O O Si O O O Si Si Si O O Si O O O O O O O O O O Si Si O O Si O O O Hf Hf O O O O Hf Hf O O Hf O O O Hf Hf O Hf O O O O O O Hf Hf Hf O Hf Hf O O O O O O O O O Hf Hf Hf O O O O Hf Hf O O O Hf O O Hf O Hf Hf O Hf O O O O Hf O O O O W O W O Yb O O O W O W O Yb O O O O W O O O O Yb O Yb O Yb O O O O Yb O O O O O O W", "tags": "000111001000100001110011001000101100001100001110000111111100111110111110122111221122221221111121112222111211111111122221222222111121212122122222111111111111111111111111111111111111111", "positions_angstrom": [[5.39, 8.342, 6.016], [2.246, 3.444, 6.1], [2.34, 6.485, 8.084], [2.959, 6.75, 13.429], [6.416, 0.992, 12.004], [5.959, 10.174, 14.293], [1.194, 2.421, 5.382], [0.856, 8.887, 6.598], [7.7, 4.868, 10.284], [4.861, 2.137, 6.715], [2.404, 6.354, 6.455], [0.125, 1.775, 7.708], [1.037, 0.818, 12.303], [1.341, 10.381, 6.161], [5.27, 7.155, 8.332], [6.27, 3.005, 6.726], [5.158, 4.375, 8.575], [3.221, 4.182, 10.115], [2.216, 1.3, 11.377], [1.927, 0.983, 18.005], [3.773, 2.955, 5.808], [7.704, 4.504, 8.61], [4.136, 0.308, 18.85], [7.222, 6.443, 10.679], [3.962, 6.274, 6.086], [1.108, 8.76, 8.196], [2.432, 8.141, 10.251], [6.443, 4.4, 7.579], [5.823, 9.786, 6.63], [7.312, 9.922, 6.041], [8.854, 0.565, 10.684], [1.628, 7.661, 5.86], [7.008, 10.403, 13.039], [6.012, 2.563, 11.819], [0.986, 2.712, 8.688], [5.941, 8.342, 9.187], [6.418, 5.698, 6.587], [5.719, 9.681, 8.259], [3.249, 10.495, 11.24], [7.288, 8.918, 12.275], [4.353, 1.982, 8.266], [0.433, 1.247, 6.204], [5.031, 0.62, 6.156], [8.786, 10.09, 6.594], [8.03, 7.786, 11.317], [5.001, 8.564, 10.508], [2.795, 2.663, 12.176], [1.553, 7.498, 9.098], [9.752, 8.802, 6.331], [9.444, 0.815, 5.742], [1.853, 4.984, 5.765], [2.694, 4.213, 11.662], [0.149, 5.088, 10.393], [3.543, 8.885, 11.157], [2.286, 3.702, 15.09], [1.163, 4.742, 11.589], [6.443, 9.907, 15.816], [5.48, 3.102, 13.224], [0.121, 3.906, 9.335], [8.699, 10.322, 8.209], [7.451, 8.626, 9.714], [7.009, 3.695, 11.14], [3.382, 5.32, 12.681], [0.416, 6.55, 9.752], [1.722, 1.821, 9.876], [2.088, 3.343, 7.699], [9.163, 4.992, 10.937], [8.685, 9.836, 9.739], [4.347, 3.22, 9.367], [4.946, 2.421, 10.612], [3.564, 1.254, 15.71], [5.295, 6.881, 6.73], [7.328, 0.101, 19.199], [7.818, 0.57, 26.613], [7.49, 9.32, 24.8], [7.471, 7.543, 21.19], [3.11, 7.108, 16.9], [1.078, 5.923, 20.764], [10.258, 0.575, 26.563], [4.961, 9.327, 24.604], [9.678, 3.886, 20.882], [2.401, 7.591, 21.186], [1.127, 4.07, 25.089], [2.567, 4.069, 26.615], [5.008, 7.575, 26.562], [8.963, 5.82, 26.189], [9.8, 5.361, 18.693], [7.818, 4.07, 26.618], [2.24, 2.32, 24.801], [10.321, 2.276, 22.271], [10.495, 3.386, 19.097], [6.047, 5.776, 17.111], [4.899, 5.818, 22.437], [6.193, 0.493, 23.01], [2.568, 0.569, 26.615], [3.535, 5.035, 17.007], [1.212, 6.099, 16.41], [0.848, 0.606, 22.979], [7.49, 2.322, 24.802], [3.712, 5.82, 26.19], [3.713, 9.319, 26.189], [6.377, 4.072, 25.09], [9.608, 7.67, 20.462], [10.367, 5.722, 22.406], [10.347, 9.475, 22.286], [2.24, 9.32, 24.801], [6.193, 9.362, 21.001], [0.786, 7.566, 22.82], [6.249, 5.888, 20.968], [0.797, 4.028, 22.958], [8.351, 2.267, 22.362], [6.179, 4.104, 22.972], [1.79, 4.146, 18.557], [1.253, 2.39, 20.511], [4.973, 2.302, 22.498], [1.126, 0.57, 25.09], [8.964, 2.321, 26.191], [10.258, 4.076, 26.559], [10.212, 2.328, 24.605], [9.634, 0.583, 21.082], [7.818, 7.57, 26.614], [1.128, 7.571, 25.087], [8.963, 9.32, 26.189], [2.567, 7.569, 26.613], [10.212, 9.33, 24.603], [10.211, 5.829, 24.604], [7.585, 0.574, 21.418], [8.482, 5.953, 22.095], [8.377, 9.19, 22.195], [4.779, 9.35, 22.466], [2.24, 5.819, 24.8], [5.408, 9.091, 19.073], [6.377, 7.57, 25.089], [1.263, 9.301, 20.831], [6.377, 0.57, 25.088], [3.675, 6.095, 20.831], [7.49, 5.82, 24.803], [10.259, 7.576, 26.56], [6.136, 7.591, 22.905], [3.713, 2.32, 26.191], [4.962, 2.326, 24.606], [5.008, 4.074, 26.562], [5.008, 0.572, 26.561], [4.961, 5.829, 24.605], [5.553, 4.266, 17.979], [7.427, 0.684, 16.324], [10.042, 7.125, 13.995], [1.272, 6.634, 13.566], [2.691, 4.286, 20.522], [8.877, 2.337, 18.477], [10.209, 8.832, 14.207], [8.936, 7.003, 12.571], [8.386, 0.734, 17.883], [7.258, 8.567, 16.036], [1.687, 4.394, 16.632], [9.184, 6.41, 15.348], [4.322, 3.065, 14.891], [3.382, 8.074, 12.576], [5.245, 9.948, 16.922], [7.096, 7.815, 19.129], [3.519, 6.912, 14.916], [0.025, 6.976, 19.057], [4.468, 7.666, 18.148], [9.82, 10.338, 17.734], [9.745, 7.813, 17.744], [5.531, 3.038, 16.673], [7.763, 6.999, 17.197], [3.825, 8.943, 20.535], [2.446, 0.468, 20.299], [0.181, 3.439, 16.893], [9.859, 10.268, 12.409], [3.751, 0.697, 22.035], [6.228, 2.137, 20.959], [3.772, 3.885, 22.276], [7.026, 4.072, 18.939], [7.472, 4.044, 21.184], [9.438, 8.636, 10.732], [8.386, 0.419, 13.635], [1.797, 7.352, 18.762], [3.561, 7.698, 22.808], [4.359, 3.835, 19.256], [2.606, 9.154, 16.626], [3.281, 0.225, 17.136]]}, "structure_after_r2SCAN": {"cell_angstrom": [10.5, 10.5, 32.0], "elements": "O Si O Si O O O Si Si Si Si O O O O O O O Si O O O O O O O O Si Si O O O Si Si Si Si O O O O O Si O Si Si O O Si O O O Si Si Si O O Si O O O O O O O O O O Si Si O O Si O O O Hf Hf O O O O Hf Hf O O Hf O O O Hf Hf O Hf O O O O O O Hf Hf Hf O Hf Hf O O O O O O O O O Hf Hf Hf O O O O Hf Hf O O O Hf O O Hf O Hf Hf O Hf O O O O Hf O O O O W O W O Yb O O O W O W O Yb O O O O W O O O O Yb O Yb O Yb O O O O Yb O O O O O O W", "tags": "000111001000100001110011001000101100001100001110000111111100111110111110122111221122221221111121112222111211111111122221222222111121212122122222111111111111111111111111111111111111111", "positions_angstrom": [[5.39, 8.342, 6.016], [2.246, 3.444, 6.1], [2.34, 6.485, 8.084], [3.073, 6.715, 13.323], [6.417, 0.915, 11.847], [5.951, 10.03, 14.102], [1.194, 2.421, 5.382], [0.856, 8.887, 6.598], [7.722, 4.824, 10.277], [4.861, 2.137, 6.715], [2.404, 6.354, 6.455], [0.125, 1.775, 7.708], [1.08, 0.74, 12.288], [1.341, 10.381, 6.161], [5.27, 7.155, 8.332], [6.27, 3.005, 6.726], [5.158, 4.375, 8.575], [3.166, 4.155, 10.053], [2.229, 1.271, 11.349], [1.955, 0.723, 17.812], [3.773, 2.955, 5.808], [7.704, 4.504, 8.61], [4.217, 0.126, 18.632], [7.259, 6.407, 10.632], [3.962, 6.274, 6.086], [1.108, 8.76, 8.196], [2.455, 8.148, 10.227], [6.443, 4.4, 7.579], [5.823, 9.786, 6.63], [7.312, 9.922, 6.041], [8.897, 0.524, 10.689], [1.628, 7.661, 5.86], [7.019, 10.35, 12.902], [6.043, 2.503, 11.771], [0.986, 2.712, 8.688], [5.941, 8.342, 9.187], [6.418, 5.698, 6.587], [5.719, 9.681, 8.259], [3.285, 10.497, 11.177], [7.384, 8.868, 12.186], [4.353, 1.982, 8.266], [0.433, 1.247, 6.204], [5.031, 0.62, 6.156], [8.786, 10.09, 6.594], [8.109, 7.728, 11.241], [5.036, 8.566, 10.509], [2.812, 2.63, 12.122], [1.553, 7.498, 9.098], [9.752, 8.802, 6.331], [9.444, 0.815, 5.742], [1.853, 4.984, 5.765], [2.699, 4.177, 11.621], [0.162, 5.067, 10.413], [3.571, 8.894, 11.128], [2.253, 3.501, 14.793], [1.162, 4.687, 11.604], [6.481, 9.728, 15.604], [5.561, 3.002, 13.202], [0.121, 3.906, 9.335], [8.699, 10.322, 8.209], [7.48, 8.585, 9.654], [7.045, 3.635, 11.11], [3.463, 5.309, 12.533], [0.444, 6.531, 9.778], [1.706, 1.801, 9.86], [2.088, 3.343, 7.699], [9.175, 4.947, 10.944], [8.705, 9.813, 9.722], [4.33, 3.224, 9.351], [4.935, 2.459, 10.603], [3.596, 1.12, 15.523], [5.295, 6.881, 6.73], [7.473, -0.123, 18.929], [7.984, 0.364, 26.292], [7.655, 9.114, 24.479], [7.614, 7.349, 20.901], [3.255, 6.896, 16.726], [1.202, 5.75, 20.479], [10.424, 0.369, 26.242], [5.127, 9.121, 24.283], [9.823, 3.671, 20.619], [2.561, 7.391, 20.947], [1.293, 3.864, 24.768], [2.733, 3.863, 26.294], [5.174, 7.369, 26.241], [9.129, 5.614, 25.868], [9.918, 5.155, 18.461], [7.983, 3.864, 26.297], [2.406, 2.114, 24.48], [10.476, 2.066, 21.996], [10.608, 3.191, 18.838], [6.177, 5.504, 16.788], [5.071, 5.598, 22.136], [6.366, 0.291, 22.702], [2.734, 0.363, 26.294], [3.668, 4.725, 16.624], [1.328, 5.957, 16.151], [1.019, 0.396, 22.66], [7.656, 2.116, 24.481], [3.878, 5.614, 25.869], [3.879, 9.113, 25.868], [6.543, 3.866, 24.769], [9.737, 7.524, 20.169], [10.515, 5.52, 22.123], [10.487, 9.262, 21.996], [2.406, 9.114, 24.48], [6.342, 9.168, 20.714], [0.937, 7.354, 22.536], [6.4, 5.688, 20.665], [0.975, 3.83, 22.638], [8.514, 2.044, 22.065], [6.35, 3.893, 22.666], [1.907, 3.943, 18.277], [1.391, 2.201, 20.248], [5.152, 2.08, 22.192], [1.292, 0.364, 24.769], [9.129, 2.115, 25.87], [10.424, 3.87, 26.238], [10.378, 2.121, 24.284], [9.798, 0.371, 20.799], [7.984, 7.364, 26.294], [1.293, 7.364, 24.766], [9.129, 9.114, 25.868], [2.733, 7.363, 26.292], [10.377, 9.124, 24.282], [10.377, 5.623, 24.283], [7.751, 0.365, 21.117], [8.646, 5.768, 21.779], [8.524, 8.992, 21.89], [4.939, 9.148, 22.178], [2.406, 5.613, 24.48], [5.505, 8.907, 18.832], [6.543, 7.364, 24.768], [1.418, 9.079, 20.574], [6.542, 0.364, 24.768], [3.787, 5.875, 20.606], [7.656, 5.614, 24.482], [10.424, 7.369, 26.239], [6.301, 7.386, 22.595], [3.878, 2.113, 25.87], [5.128, 2.12, 24.286], [5.173, 3.868, 26.241], [5.174, 0.366, 26.24], [5.127, 5.623, 24.284], [5.699, 4.037, 17.769], [7.462, 0.505, 16.076], [10.139, 7.03, 13.912], [1.396, 6.653, 13.446], [2.779, 4.084, 20.289], [9.062, 2.087, 18.235], [10.2, 8.747, 14.207], [9.051, 6.966, 12.457], [8.506, 0.515, 17.588], [7.3, 8.384, 15.792], [1.732, 4.212, 16.362], [9.248, 6.195, 15.177], [4.357, 3.028, 14.859], [3.456, 8.081, 12.532], [5.303, 9.752, 16.723], [7.21, 7.636, 18.859], [3.711, 6.784, 14.775], [0.159, 6.785, 18.78], [4.64, 7.417, 17.923], [9.908, 10.064, 17.376], [9.846, 7.581, 17.445], [5.646, 2.709, 16.557], [7.834, 6.808, 16.956], [3.976, 8.723, 20.272], [2.539, 0.279, 20.081], [0.205, 3.294, 16.638], [9.884, 10.204, 12.411], [3.934, 0.489, 21.747], [6.403, 1.92, 20.654], [3.96, 3.655, 21.963], [7.217, 3.854, 18.677], [7.635, 3.834, 20.894], [9.493, 8.6, 10.636], [8.367, 0.412, 13.529], [1.955, 7.142, 18.486], [3.725, 7.511, 22.546], [4.48, 3.695, 19.047], [2.73, 8.911, 16.388], [3.345, 0.028, 16.922]]}, "run_times": ["melt and quench of 2 cells with the learned potential PET-MAD, 64 runs (183 atoms): 2,363 to 5,221 s each on 4 vCPUs (AMD EPYC, Intel Xeon).", "r²SCAN relaxation in VASP, 128 runs (183 atoms): 1,918 to 6,652 s each on 16 vCPUs (AMD EPYC, Intel Xeon).", "HSE06 single point in VASP, 4 runs (183 atoms): 1,917 to 3,871 s each on 16 vCPUs (AMD EPYC)."]}